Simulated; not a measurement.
{"film": "amorphous In–Zn oxide (In:Zn = 5:1)", "defect": "two H in an oxygen vacancy", "method": "Plane-wave PAW DFT in VASP 6.6.1, with the potentials In_d, Ga_d_GW, Zn, O and H, at 450 eV, in a periodic amorphous cell of about 72 metal atoms, made self-consistent at the one k-point (¼, ¼, ¼). Each run begins with a rough one in PBEsol, which in a charged cell gives a BRMIX warning, as it starts from neutral atoms. Every run is a single point at a structure that r²SCAN relaxed in our DFT code, in a cell that a learned potential had quenched. A defect's structure is a minimum from a search about one site. It needn't be the lowest there, nor its charge the stable one. The cell has one defect for about 100 O, and a uniform background cancels any charge. Its O are matched to the perfect film's by the least movement, which also names any vacant site, and a distance from the defect is from the nearest of that site and its H. r²SCAN and LAK are meta-GGAs, and HSE06 is a screened hybrid. A shift is a core electron's binding energy, as XPS sees it, less its element's mean in the perfect cell. An initial-state shift has no hole, and is that of the depth of r²SCAN's 1s level, for the metals too. A shift with the hole comes from the cost in total energy of taking an electron from one atom's O 1s, In 3d, Ga 2p or Zn 2p shell and out of the cell, while the valence electrons relax, without spin, and the atoms and the other core electrons are held. That cost less the 1s level's depth is set against its mean over eight O, or two atoms of that metal, drawn at random from the perfect cell, and the difference is added to the initial-state shift. A defect's cell is aligned with the perfect one on the levels of the half of the atoms that lie furthest from the defect. The atoms described are any hydroxyl's O, the nearest metal to any H on metal and, where electrons are trapped, the nearby metal or pair of metals whose spheres gain most s electrons in r²SCAN. Beside an H, those must also match the metals that hold the electrons in our DFT code. If that leaves no O or no metal, the most changed one is added, which is that within 4 Å whose 1s level the defect moves most, up or down. In, Ga and Zn count as bonded to O within 2.65, 2.35 and 2.5 Å, and to H within 2.45, 2.2 and 2.25, and H to O within 1.3.", "film's_making": "The film is modelled by 7 cubic, periodic and stoichiometric cells of 174 atoms, with no surface and no hydrogen of their own. A learned potential cooled each from a melt, at 30 K/ps from 1,900 to 700 K, at no pressure. Most compositions were cooled more slowly, but those like this one then tend to crystallise. 1 more of this film's cells was dropped for beginning to crystallise. r²SCAN relaxed the cells to zero pressure, though a cube keeps a shear stress of about 1 GPa, and aged them: it put a vacancy (neutral, and +2) or a proton at each O, or a hydride beside each metal atom, relaxed, undid that and relaxed again, and kept any form that was over 0.04 eV lower with no O–O or metal–metal bond. A wider search can still find lower ones. A sputtered or ALD film isn't made so, and its structure may differ.", "known_errors": "An initial-state shift can have the wrong sign beside a defect: in our first 450 or so defects, r²SCAN's hole added 0.4 to 1.0 eV at a hydroxyl, and took 0.3 to 1.0 eV from a metal with trapped electrons, 0.2 ± 0.1 from a hydride's metal and 0.1 ± 0.2 from an O beside a vacancy. Beside a charged defect that was alone, with no free carriers, the shifts would be roughly 0.2 eV higher for each positive charge and lower for each negative one, which can be 100% of them, and that isn't added. The few drawn atoms leave the zero of the shifts with a hole unsure by about 0.04 eV, or 8% of a shift of 0.5 eV. In five defects' cells, a cutoff of 600 eV or four k-points moved r²SCAN's shifts by at most 0.01 eV, or 2% of their mean size. Between gases, such shifts were within about 5% of those of PySCF with all electrons, though each metal had only two or three gases. No larger cell was tried, and no second code has repeated a film.", "lab_check": "Against hydroxyls' measured O 1s shifts in eight crystalline hydroxides and oxyhydroxides, r²SCAN's were 14% (0.16 eV) off on average, mostly too small, which passes our bar of 25%. LAK's and HSE06's were 12% off. In amorphous InGaZnO₄, ZnGa₂O₄ and ZnAl₂O₄, seven separations of O 1s from a metal's line, less the same in that metal's own oxide, were 92% (0.23 eV) off in r²SCAN, which misses that bar, though the sources themselves scatter by 0.1 to 0.3 eV. The shifts of metal–metal bonds in GaSe and InSe had the right sign and were 33% too small, but are too few for a test. No shift at a vacancy or a hydride was checked.", "series": "XPS shifts: pairs of H in oxygen vacancies in amorphous In–Zn oxide (In:Zn = 5:1)", "cell": {"name": "cell 6, site 100", "atoms_with_no_defect": "In60 Zn12 O102", "side_Å": 13.24, "film's_density_g/cm³": 6.63}, "charge": "+2", "hydrogen_is": "one H on metal and a hydroxyl", "metals_about_the_vacant_site_in_the_perfect_film": "In2Zn", "atoms_within_4_Å_of_the_defect_or_described_below,_by_their_numbers_in_this_cell,_xyz_in_Å": "the vacant site: -0.49 0.02 0.30; H 173: 0.00 0.00 0.00; H 174: -0.87 2.35 -0.10; O 168: 0.02 2.70 -0.44; O 129: -2.14 2.06 0.74; Zn 69: -0.39 -0.80 -1.36; In 8: 1.49 1.18 0.25; In 38: -2.99 0.19 0.38; In 54: -2.84 3.98 0.50; O 145: -2.22 0.06 -1.68; O 86: 0.52 1.87 2.10; In 59: -0.10 3.79 -2.24; O 156: -0.48 -2.23 1.79; In 32: 0.72 3.96 1.42; Zn 65: -1.35 1.47 2.46; O 137: 2.28 -0.32 1.69; O 77: 2.25 -1.77 -0.64; O 149: -1.86 4.78 -1.52; O 89: -2.61 -0.06 2.47; O 102: 0.62 -0.31 -2.99; O 148: -1.26 4.70 1.84; O 153: -0.53 -2.78 -1.34; O 125: -3.76 2.83 -1.40; In 9: 1.62 -2.32 1.57; O 122: -3.22 -1.87 -0.02; O 88: 3.05 0.90 -1.10; O 151: 2.54 3.18 0.62; O 159: -0.74 2.30 -3.71; In 29: -2.74 1.60 -3.10; O 93: 0.99 5.47 -0.13; In 13: -1.74 -3.40 0.47; In 47: -1.48 -1.50 3.58; In 50: 2.72 -0.84 -2.55; O 79: 1.87 2.98 -2.84; In 35: 1.68 0.77 3.48; Zn 60: 1.42 -3.43 -1.32", "atoms": [{"line": "O 1s of atom 168", "is": "a hydroxyl's O", "neighbours_(and_how_many_O_each_metal_has)": "In at 2.10 Å (5 O), In at 2.23 Å (5 O), In at 2.36 Å (6 O); H at 1.018 Å", "from_the_defect_Å": 1.02, "in_the_perfect_film": "In at 2.06 Å (5 O), In at 2.24 Å (6 O), In at 2.28 Å (6 O), In at 2.42 Å (6 O)", "moved_from_there_Å": 0.34, "initial-state_shift_in_r²SCAN_eV": 0.65, "of_which_the_change_from_the_perfect_film_eV": 0.91, "shift_with_the_hole_eV": {"r²SCAN": 1.24, "LAK": 1.35, "HSE06": 1.24}}, {"line": "Zn 2p of atom 69", "is": "the nearest metal to an H on metal", "neighbours": "O at 1.98, 1.98 and 2.05 Å; H at 1.63 Å; nearest metal In at 3.16 Å", "from_the_defect_Å": 1.63, "in_the_perfect_film": "O at 1.90, 1.97, 2.00 and 2.11 Å; nearest metal In at 3.00 Å", "moved_from_there_Å": 0.17, "initial-state_shift_in_r²SCAN_eV": 0.68, "of_which_the_change_from_the_perfect_film_eV": 0.76, "shift_with_the_hole_eV": {"r²SCAN": 0.36, "LAK": 0.37, "HSE06": 0.35}}], "other_atoms_within_4_Å": {"columns": "the atom (and its neighbours), its distance from the defect in Å, its initial-state shift in r²SCAN, and the change in that from the perfect film, in eV", "rows": ["O 129 (In2Zn, was In2Zn2) 1.55 -0.09 0.17", "In 8 (5 O and 1 H, was 6 O) 1.91 0.24 0.18", "In 38 (5 O, was 6 O) 2.50 -0.07 0.40", "In 54 (6 O) 2.62 0.31 0.13", "O 145 (In3Zn) 2.63 0.43 0.20", "O 86 (In3Zn) 2.65 0.09 0.06", "In 59 (5 O) 2.69 0.35 0.14", "O 156 (In3, was In4) 2.70 -0.16 -0.13", "In 32 (6 O) 2.73 0.09 0.22", "Zn 65 (4 O) 2.74 -0.18 -0.07", "O 137 (In4) 2.86 0.03 0.00", "O 77 (In3Zn) 2.93 -0.07 0.11", "O 149 (In4) 2.98 0.16 -0.08", "O 89 (In3Zn) 3.04 -0.16 0.31", "O 102 (In3Zn) 3.07 0.32 0.01", "O 148 (In4) 3.08 0.01 0.04", "O 153 (InZn3) 3.13 0.33 0.09", "O 125 (In4) 3.20 0.01 -0.07", "In 9 (5 O) 3.24 0.33 -0.03", "O 122 (In4, was In3) 3.33 -0.22 0.28", "O 88 (In4) 3.37 -0.07 0.00", "O 151 (In4) 3.59 -0.06 0.11", "O 159 (In4) 3.61 0.28 -0.08", "In 29 (6 O) 3.61 0.49 -0.01", "O 93 (In3) 3.63 0.27 0.23", "In 13 (6 O) 3.64 0.04 0.15", "In 47 (5 O, was 6 O) 3.75 -0.05 0.12", "In 50 (6 O) 3.82 -0.35 0.06", "O 79 (In4) 3.92 0.00 -0.05", "In 35 (5 O) 3.93 -0.14 -0.02", "Zn 60 (4 O) 3.94 0.21 0.01"]}, "initial-state_shifts_in_r²SCAN_of_the_cell's_100_O_other_than_a_hydroxyl's": {"mean_change_from_the_perfect_film_of_the_18_within_4_Å_eV": 0.07, "greatest_eV": {"here": 0.58, "at_the_same_sites_in_the_perfect_film": 0.65}, "number_over_+0.8_eV": {"here": 0, "at_the_same_sites_in_the_perfect_film": 0}}, "rough_addition_to_the_shifts_beside_the_defect_if_it_were_alone,_with_no_background_or_free_carriers,_as_a_point_charge_in_the_film's_calculated_static_permittivity_eV": 0.33, "mean_seconds_for_one_hole_on_16_vCPUs,_with_the_last_two_starting_from_r²SCAN's_orbitals": {"the start in PBEsol": 204, "r²SCAN": 300, "LAK": 400, "HSE06": 2094}, "run_times": ["r²SCAN ground state, with core levels and field gradients, in VASP, 2 runs (174 to 175 atoms): 588 to 717 s each on 16 vCPUs (AMD EPYC).", "single points with a core hole in r²SCAN, then LAK, then HSE06, in VASP, 2 runs (175 atoms): 2,905 to 3,093 s each on 16 vCPUs (AMD EPYC, Intel Xeon).", "LAK ground state, with core levels and field gradients, in VASP (175 atoms): 1,052 s on 16 vCPUs (AMD EPYC).", "HSE06 ground state, with core levels and field gradients, in VASP (175 atoms): 3,719 s on 16 vCPUs (AMD EPYC)."]}